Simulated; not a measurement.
{"formula": "NiPdAs4", "space_group": "P2_1/c", "property": "relaxed structure and formation energy", "method": {"name": "r²SCAN", "program": "dft", "known_error": "On compounds other than oxides and halides in our tests, it missed measured formation enthalpies by 0.06 eV per atom and volumes by 1.6% on average. Its competing phases and elements may have used any of our builds. Put on one zero, their energies agreed within 0.13 meV per atom in nine of ten, but about one magnetic run in fifty ended in another state."}, "notes": ["A learned potential took the relaxation's first steps, and DFT finished it. No distortion of lower symmetry was looked for, except any that an order of spins or orbitals brings, so the crystal may be unstable against one.", "The hull is built from a list of measured and predicted phases of these elements, in the same method. Most of those were relaxed by a learned potential and then loosely by DFT, which in a few left the potential's cell as it was.", "In our tests the cohesive energies of 22 transition metals missed by 0.4 eV per atom on average, and a compound carries its elements' errors in proportion.", "The states at the Fermi level are averaged over about 0.1 eV.", "A label such as As1 counts that element's sites, in the structure's order.", "Our list of phases has no other structure of this formula, so none was compared."], "values": {"formation_energy_eV_per_atom": -0.293, "energy_above_hull_meV_per_atom": 20, "cohesive_energy_eV_per_atom": 3.66, "band_gap_eV": 0.0, "states_at_fermi_level_per_eV_per_atom": 0.2, "unenhanced_sommerfeld_coefficient_mJ_per_K2_per_mol_of_atoms": 0.47, "density_g_per_cm3": 7.54, "volume_Å3_per_atom": 17.05, "magnetic_order": "none", "dimensions_of_bonding": 3, "is_polar": false, "nearest_neighbours_Å": {"Ni–As": 2.38, "Pd–As": 2.49}, "neighbours": {"Ni": "6 As (2 at 2.38 and 4 at 2.42 Å) [NiAs₆ octahedron, angles 85 to 95°]", "Pd": "6 As (2 at 2.49, 2 at 2.50 and 2 at 2.52 Å) [PdAs₆ octahedron, angles 85 to 95°]", "As1": "2 Ni at 2.42 Å, 1 As at 2.45 Å and 1 Pd at 2.52 Å", "As2": "1 Ni at 2.38 Å, 1 As at 2.41 Å and 2 Pd at 2.49 and 2.50 Å"}, "lowest_mixture_of_other_formulas": [{"formula": "NiAs2", "space_group": "Pnnm", "share_of_atoms": 0.5, "formation_energy_eV_per_atom": -0.28, "structure_is_from": "the Materials Project"}, {"formula": "PdAs2", "space_group": "Pa-3", "share_of_atoms": 0.5, "formation_energy_eV_per_atom": -0.345, "structure_is_from": "the Materials Project"}], "energy_above_that_mixture_meV_per_atom": 20}, "structure": {"cell": {"a": 5.894, "b": 5.893, "c": 5.893, "beta": 90.22}, "sites": [["Ni", "2a", 0, 0, 0], ["Pd", "2d", 0.5, 0, 0.5], ["As", "4e", 0.1103, 0.1246, 0.6243], ["As", "4e", 0.3714, 0.6125, 0.6122]], "relaxed_in": "r²SCAN", "before_relaxation": {"source": "a calculated one from the Alexandria database", "space_group": "P2_1/c", "cell": {"a": 5.947, "b": 5.941, "c": 5.942, "beta": 90.15}, "sites": [["Ni", "2a", 0, 0, 0], ["Pd", "2d", 0.5, 0, 0.5], ["As", "4e", 0.111, 0.1261, 0.6257], ["As", "4e", 0.3695, 0.6134, 0.6136]]}}, "notes_on_the_results": {"notes": ["Through its 6 As, Ni shares corners with 4 Ni (Ni–As–Ni 119°) and 8 Pd. Through its 6 As, Pd shares corners with 8 Ni and 4 Pd (Pd–As–Pd 113°).", "The formation energy is relative to ferromagnetic fcc Ni, fcc Pd (ferromagnetic in r²SCAN, unlike the real metal; the moments lower that metal by about 10 meV per Pd atom) and black As (not its usual form).", "The relaxed crystal is itself among the listed phases, one from Alexandria.", "No lower state came from starting with parallel or opposed spins.", "It has no gap, as the valence and conduction bands overlap, by at least 0.50 eV."]}, "run_times": {"relaxation_and_ground_state": ["The learned potential PET-OMat, first guess at the structure, which DFT may not use (12 atoms): 10 s on 4 vCPUs (AMD EPYC).", "r²SCAN single point, 3 runs (12 atoms): from 17 s (150 k-points, light settings) to 18 s (144 k-points, light settings) on 4 vCPUs (AMD EPYC), summing to 53 s.", "r²SCAN single point, 9 runs: from 10 s (12 atoms, 150 k-points, spin-polarised, light settings) to 30 s (24 atoms, 75 k-points, spin-polarised, light settings) on 16 vCPUs (AMD EPYC), summing to 2.8 min.", "r²SCAN relaxation (12 atoms, 200 k-points, 6 steps): 18 s on 16 vCPUs (AMD EPYC).", "r²SCAN single point with band energies, 4 runs (12 atoms, 250 k-points): from 12 s (bands at 30 k-points) to 48 s (bands at 1,046 k-points) on 16 vCPUs (AMD EPYC), summing to 94 s.", "Together these used 79 vCPU-minutes."]}}